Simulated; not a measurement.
{"formula": "SrZr4Te8", "space_group": "C2/m", "property": "relaxed structure and formation energy", "method": {"name": "r²SCAN+rVV10", "program": "dft"}, "notes": ["A learned potential took the relaxation's first steps, and DFT finished it. No distortion of lower symmetry was looked for, except any that an order of spins or orbitals brings, so the crystal may be unstable against one.", "The values with spin–orbit coupling rest on a further run, with no atom moved. All the others leave it out.", "The hull is built from a list of measured and predicted phases of these elements, in the same method. Most of those were relaxed by a learned potential and then loosely by DFT, which in a few left the potential's cell as it was.", "In our tests the cohesive energies of 22 transition metals missed by 0.4 eV per atom on average, and a compound carries its elements' errors in proportion.", "The states at the Fermi level are averaged over about 0.1 eV.", "A label such as Zr1 counts that element's sites, in the structure's order.", "Through its 6 Te, Sr shares faces with 2 Zr, and corners with 12 Zr. Through its 6 Te, Zr1 shares edges with 6 Zr, and corners with 4 Sr. Through its 6 Te, Zr2 shares a face with 1 Sr, edges with 6 Zr, and corners with 2 Sr.", "The formation energy is relative to fcc Sr (ferromagnetic in r²SCAN+rVV10, unlike the real metal; the moments lower that metal by about 8 meV per Sr atom), ω-Zr (lower in r²SCAN+rVV10 than its usual form) and trigonal Te.", "Our list of phases has no other structure of this formula, so none was compared."], "structure": {"cell": {"a": 13.918, "b": 8.037, "c": 10.502, "beta": 130.87}, "sites": [["Sr", "2a", 0, 0, 0], ["Zr", "4h", 0, 0.2612, 0.5], ["Zr", "4i", 0.2539, 0, 0.5003], ["Te", "4i", 0.0261, 0, 0.7156], ["Te", "4i", 0.4706, 0, 0.2703], ["Te", "8j", 0.2246, 0.2555, 0.2766]], "relaxed_in": "r²SCAN+rVV10", "before_relaxation": {"source": "a calculated one from the Alexandria database", "space_group": "C2/m", "cell": {"a": 13.906, "b": 8.037, "c": 10.689, "beta": 130}, "sites": [["Sr", "2a", 0, 0, 0], ["Zr", "4h", 0, 0.2606, 0.5], ["Zr", "4i", 0.2533, 0, 0.4992], ["Te", "4i", 0.0246, 0, 0.713], ["Te", "4i", 0.4735, 0, 0.2763], ["Te", "8j", 0.2257, 0.2551, 0.2799]]}}, "values": {"formation_energy_eV_per_atom": -1.175, "energy_above_hull_meV_per_atom": 44, "cohesive_energy_eV_per_atom": 4.71, "band_gap_eV": 0.0, "states_at_fermi_level_per_eV_per_atom": 0.42, "unenhanced_sommerfeld_coefficient_mJ_per_K2_per_mol_of_atoms": 0.99, "density_g_per_cm3": 5.51, "volume_Å3_per_atom": 34.16, "magnetic_order": "none", "formation_energy_with_spin_orbit_eV_per_atom": -1.167, "band_gap_with_spin_orbit_eV": 0.0, "states_at_fermi_level_with_spin_orbit_per_eV_per_atom": 0.43, "dimensions_of_bonding": 3, "is_polar": false, "nearest_neighbours_Å": {"Zr–Te": 2.89, "Sr–Te": 3.24}, "neighbours": {"Sr": "6 Te (2 at 3.24 and 4 at 3.25 Å) [SrTe₆ octahedron, angles 78 to 102°]", "Zr1": "6 Te (2 at 2.89, 2 at 2.91 and 2 at 2.93 Å) [ZrTe₆ octahedron, angles 85 to 97°]", "Zr2": "6 Te at 2.90 to 2.96 Å [ZrTe₆ octahedron, angles 85 to 95°]", "Te1": "3 Zr (2 at 2.93 and 1 at 2.96 Å) and 1 Sr at 3.24 Å", "Te2": "3 Zr (2 at 2.89 and 1 at 2.90 Å)", "Te3": "3 Zr (1 at 2.91, 1 at 2.92 and 1 at 2.94 Å) and 1 Sr at 3.25 Å"}, "shortest_distances_of_other_pairs_Å": {"Zr–Zr": 3.84, "Sr–Zr": 3.97}, "lowest_mixture_of_other_formulas": [{"formula": "Zr5Te8", "space_group": "C2/m", "share_of_atoms": 0.5, "formation_energy_eV_per_atom": -1.08, "structure_is_by_analogy": true}, {"formula": "ZrTe2", "space_group": "P-3m1", "share_of_atoms": 0.346, "formation_energy_eV_per_atom": -1.057, "structure_is_from": "the Materials Project"}, {"formula": "SrTe", "space_group": "Fm-3m", "share_of_atoms": 0.154, "formation_energy_eV_per_atom": -2.04, "structure_is_from": "the Materials Project"}], "energy_above_that_mixture_meV_per_atom": 44}, "notes_on_the_results": {"notes": ["The relaxed crystal is itself among the listed phases, one from Alexandria.", "No lower state came from starting with parallel or opposed spins."], "on_the_method": {"known_error": "On compounds with a large volume per atom in our tests, it missed measured formation enthalpies by 0.06 eV per atom and volumes by 1.7% on average. Its competing phases and elements may have used any of our builds. Put on one zero, their energies agreed within 0.13 meV per atom in nine of ten, but about one magnetic run in fifty ended in another state."}}, "run_times": {"relaxation_and_ground_state": ["The learned potential PET-MAD, first guess at the structure, which DFT may not use (13 atoms): 13 s on 4 vCPUs (Intel Xeon).", "r²SCAN+rVV10 single point (13 atoms, 3×3×3 k-mesh, spin-polarised): 28 s on 4 vCPUs (AMD EPYC).", "r²SCAN+rVV10 single point, 12 runs: from 7 s (13 atoms, 84 k-points, light settings) to 32 s (13 atoms, 84 k-points, spin-polarised, light settings) on 16 vCPUs, summing to 3.3 min.", "r²SCAN+rVV10 relaxation (13 atoms, 96 k-points, 6 steps): 21 s on 16 vCPUs (AMD EPYC).", "r²SCAN+rVV10 single point with band energies (13 atoms, 100 k-points, bands at 149 k-points): 24 s on 16 vCPUs (AMD EPYC).", "r²SCAN+rVV10 single point with density of states (13 atoms, 45 k-points, 360-point k-mesh for the density of states): 18 s on 16 vCPUs (AMD EPYC).", "r²SCAN+rVV10+SOC single point with density of states (13 atoms, 45 k-points, 360-point k-mesh for the density of states): 63 s on 16 vCPUs (AMD EPYC).", "Together these used 89 vCPU-minutes."]}}